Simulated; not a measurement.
{"formula": "PbEuI4", "space_group": "P2/m", "property": "magnetic ground state among collinear orders", "method": {"name": "r²SCAN+rVV10", "program": "dft", "known_error": "On compounds whose moments are Eu's in our tests, it told rightly whether a magnet has a net moment or is an antiferromagnet in 40 of 65, gave a net moment to 25 of the 51 antiferromagnets, and gave moments to all 6 that have no magnetic order. Its competing phases and elements may have used any of our builds. Put on one zero, their energies agreed within 0.13 meV per atom in nine of ten, but about one magnetic run in fifty ended in another state."}, "notes": ["The moments are spins alone, and a site's is that within a sphere whose radius is about 0.4 of its atom's shortest bond.", "The values with spin–orbit coupling rest on a further run, with no atom moved and the spins started along c. All the others leave it out.", "r²SCAN can make the volume of a compound of divalent Eu 5% too small.", "r²SCAN puts europium's filled 4f states too high, so the real gap may be much wider than r²SCAN's.", "The ground state's two gaps alone don't show whether spin–orbit coupling has inverted the bands.", "With spin–orbit coupling a gap in r²SCAN+rVV10 is usually too narrow, unless the bands are inverted, so it needn't be nearer the real one than the gap without."], "caution": "Some of these results are doubtful; see the notes after them.", "values": {"magnetic_order": "ferromagnetic", "kind_of_order_is_decided_in_this_method": false, "net_moment_μB_per_formula_unit": 7.0, "magnetisation_T": 0.32, "site_moments_μB": {"Eu": 6.93}, "with_spin_orbit": {"sizes_of_spin_moments_μB": {"Eu": 6.89}, "net_spin_moment_μB_per_formula_unit": 6.97}, "without_it_on_the_same_k_points": {"sizes_of_spin_moments_μB": {"Eu": 6.93}, "net_spin_moment_μB_per_formula_unit": 7.0}, "list_of_orders": [{"order": "spins opposed in none of the Eu–Eu pairs at 4.60 Å, none at 7.00 Å and all at 8.00 Å", "energy_meV_per_magnetic_atom": -0.1}, {"order": "spins opposed in none of the Eu–Eu pairs at 4.60 Å, all at 7.00 Å and all at 8.00 Å", "energy_meV_per_magnetic_atom": -0.1}, {"order": "spins opposed in none of the Eu–Eu pairs at 4.60 Å, all at 7.00 Å and none at 8.00 Å", "energy_meV_per_magnetic_atom": 0.0}, {"order": "parallel spins", "energy_meV_per_magnetic_atom": 0}, {"order": "spins opposed in all of the Eu–Eu pairs at 4.60 Å, none at 7.00 Å and none at 8.00 Å", "energy_meV_per_magnetic_atom": 2.6}]}, "structure": {"cell": {"a": 7.001, "b": 4.602, "c": 8.003, "beta": 90.16}, "sites": [["Pb", "1a", 0, 0, 0], ["Eu", "1f", 0, 0.5, 0.5], ["I", "2m", 0.2628, 0, 0.3336], ["I", "2n", 0.2631, 0.5, 0.833]], "relaxed_in": "r²SCAN+rVV10", "starting_structure": "a calculated one from the Alexandria database"}, "ground_state": {"method": "r²SCAN+rVV10", "program": "dft", "energy_above_hull_meV_per_atom": 4}, "notes_on_the_results": {"notes": ["By their coarse meshes of k-points, the list's energies can be several meV off.", "The magnetic order is undecided, since the lowest states are too close to rank with confidence. One of them has opposed spins and no net moment, and the values are for another.", "No state is clearly lower than this one, of those found from 12 collinear starts. The list's distances and energies, per Eu, are from rougher runs with fewer k-points, on the structure relaxed from parallel spins. With the full k-points, and relaxed only where that promised a gain, the best other state lies 0.1 meV per Eu lower. That is so slight that parallel spins are shown by convention. In the rougher runs, an opposed order at +2.6 meV per Eu has a gap in r²SCAN+rVV10 that is 0.07 eV wider than parallel spins'. The list leaves out further states, from +2.6 up."]}}